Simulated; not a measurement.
{"formula": "LaSiP3", "space_group": "P2_1/c", "property": "point defect", "of": {"defect": "Ge on P's site", "site": ["P", "4e", 0.1601, 0.058, 0.4555]}, "method": {"name": "HSE06 supercell at one k-point, with the atoms held where r²SCAN left them after a search in PBEsol, and corrected for its size", "program": "VASP 6.6.1, with our DFT code for the band gap and the permittivities, and pydefect 0.10.1 for the correction"}, "notes": ["Only the nearest neighbours are listed, so longer bonds may be left out."], "caution": "Some of these results are doubtful; see the notes after them.", "structure": {"cell": {"a": 4.359, "b": 12.88, "c": 7.904, "beta": 93.62}, "sites": [["La", "4e", 0.1724, 0.1876, 0.0402], ["Si", "4e", 0.4724, 0.5542, 0.82], ["P", "4e", 0.1601, 0.058, 0.4555], ["P", "4e", 0.3213, 0.7099, 0.7429], ["P", "4e", 0.3321, 0.526, 0.3986]], "relaxed_in": "r²SCAN", "starting_structure": "a calculated one from the Open Quantum Materials Database"}, "values": {"host_band_gap_eV": 1.27, "stable_charges": [1, 0, -1], "transition_levels": [{"charges": "+1/0", "above_valence_band_eV": 0.12, "below_conduction_band_eV": 1.15}, {"charges": "0/-1", "above_valence_band_eV": 0.31, "below_conduction_band_eV": 0.96}]}, "ground_state": {"method": "r²SCAN", "program": "our DFT code", "energy_above_hull_meV_per_atom": 5, "magnetic_order": "none"}, "notes_on_the_results": {"notes": ["Charges from +1 to −1 were calculated, in a supercell of 80 atoms whose images lie 11.4 Å apart. There, at one mean-value k-point, away from Γ, VASP relaxed eleven defect structures with PBEsol, and then, with r²SCAN, the best at each charge that the defect held. A relaxation stops, often at its first step in the second functional, once it is predicted to gain under 4 meV more in the first or 8 meV in the second, and that gain is counted. One that runs out of steps may have up to 50 meV left. The size correction (after Kumagai and Oba) uses a static permittivity of 17.0 to 19.3 by axis. Of three sites it is on the one that is lowest at a charge of −1, by 0.61 and 0.99 eV in PBEsol. Its other charges were started only there, and on another site its levels may differ.", "VASP then ran HSE06 on four of the defect's structures and on the perfect cell, with the atoms held. Those are the states that were stable in r²SCAN or might become so, and the hybrid hasn't tested any other charge. The valence-band top is the perfect cell's highest level, moved by r²SCAN's step from its k-point to the true top, and the gap of 1.3 eV is HSE06's by our DFT code.", "As the Fermi level rises through the gap, the defect's charge goes from +1 to 0, then −1. (+1/0) lies 0.12 eV above the valence-band top and 1.15 eV below the conduction-band bottom. (0/−1) lies 0.31 eV above the valence-band top and 0.96 eV below the conduction-band bottom.", "Counting from the valence-band top, the study from r²SCAN's energies, in the same gap, has (+1/0) at 0.25 eV; (0/−1) at 0.45 eV.", "At a charge of −1, it has 1 P at 2.36 Å and 2 Si at 2.39 to 2.44 Å, where P had 1 P at 2.19 Å and 2 Si at 2.31 Å. At a charge of 0, with one unpaired electron and 45% of the atoms' spin on one Ge and one P, it has 1 P at 2.33 Å and 2 Si at 2.44 Å, where P had 1 P at 2.19 Å and 2 Si at 2.31 Å. At a charge of +1, it has 1 P at 2.31 Å and 2 Si at 2.47 Å, where P had 1 P at 2.19 Å and 2 Si at 2.31 Å.", "Much of the conduction-band bottom lies on La, whose 4f levels r²SCAN misplaces, so the defect's levels are less sure than usual.", "The charge 0 is stable by only 0.10 eV, which is within this method's error, so it may not be stable at all.", "The remaining notes are on the crystal's structure and ground state.", "The crystal lies 5 meV per atom above another structure of this formula, one from the Materials Project in space group Pna2_1.", "At its size, the gap in r²SCAN is typically 20 to 40% too narrow, by our tests, and can be under half the real one."], "on_the_method": {"known_error": "Only two deep acceptors' levels were checked, which were 0.06 and 0.13 eV deeper than measured."}}, "run_times": {"this_property": ["Our DFT code, r²SCAN single point (20 atoms, 24 k-points): 12 s on 4 vCPUs (AMD EPYC).", "Our DFT code, HSE06 single point with band energies (20 atoms, 54 k-points, bands at 5 k-points): 4.9 min on 32 vCPUs (AMD EPYC).", "Our DFT code, r²SCAN single point with band energies (20 atoms, 48 k-points, bands at 4 k-points): 16 s on 4 vCPUs (AMD EPYC).", "Our DFT code, r²SCAN DFPT Γ-point phonons, permittivity and Born charges with their ground state (20 atoms, 56 k-points, further k-points of its own for the field's response): 2.0 min on 16 vCPUs (AMD EPYC).", "pydefect, finite-size charge corrections, 43 runs: 2 to 6 s each on 4 vCPUs, summing to 2.2 min.", "Its runs, timed or not, include those on the perfect crystal, and the semilocal search for the defect's structures."]}}